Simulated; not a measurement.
{"series": "Responses to fields and strains: HfO2 with 2n N on anion sites and n anion vacancies, in a cell of 32 formula units, stress-free", "what_changes": "the number n", "about": "These values are gathered from the members' own records, and the series may have further members that aren't given here. A pair of members is compared in the methods that have both. The methods disagree on it if two put it in opposite orders, each by more than any stated margin, and it's otherwise too close to tell if one is within that margin. Signs are counted likewise. A percentage is null where the mean size is within the margin. Agreement between methods doesn't show that they're right.", "quantities": [{"quantity": "the polar phase's mean static permittivity", "methods_and_checks": ["DFT, for one domain at 0 K, from structures that the learned potential PET-MAD proposed. Each functional has its own relaxations. Against measurements, the static permittivity of stress-free cells in r²SCAN+rVV10 had errors of −31 to +145% (8 values) in HfO2 and its alloys and −11 to +27% (6 values) in ZrO2 and its alloys."], "members": [{"member": "n = 0 (Hf32O64)", "r²SCAN+rVV10": 20.9, "r²SCAN": 21.6, "PBEsol": 22.3, "LDA": 21.1, "HSE06": 20.8}, {"member": "n = 1 (Hf32O61N2)", "r²SCAN+rVV10": 20.8, "r²SCAN": 21.4, "PBEsol": 22.1, "LDA": 21.0, "HSE06": 20.6}, {"member": "n = 2 (Hf32O58N4)", "r²SCAN+rVV10": 24.1, "r²SCAN": 24.5, "PBEsol": 25.3, "LDA": 25.3, "HSE06": 23.7}, {"member": "n = 3 (Hf32O55N6)", "note": "In HSE06 the polar cell lies 25% of the way from the pure phase to the tetragonal phase, so its piezoelectric constants can be far from an undistorted one's.", "r²SCAN+rVV10": 23.5, "r²SCAN": 24.0, "PBEsol": 24.8, "LDA": 24.1, "HSE06": 23.3}], "agreement": {"margin": 0.2, "all methods": {"on_each_member's_sign": {"agree": 4, "disagree": 0}, "on_each_pair's_order": {"agree": 5, "disagree": 0, "too_close_to_tell": 1}}, "r²SCAN against r²SCAN+rVV10": {"on_each_member's_sign": {"agree": 4, "disagree": 0}, "on_each_pair's_order": {"agree": 5, "disagree": 0, "too_close_to_tell": 1}, "mean_difference": 0.55, "mean_absolute_difference_as_percent_of_the_mean_size": 2.5, "mean_absolute_difference_in_changes_between_members_as_percent_of_their_mean_size": 8.0}, "PBEsol against r²SCAN+rVV10": {"on_each_member's_sign": {"agree": 4, "disagree": 0}, "on_each_pair's_order": {"agree": 5, "disagree": 0, "too_close_to_tell": 1}, "mean_difference": 1.3, "mean_absolute_difference_as_percent_of_the_mean_size": 5.8, "mean_absolute_difference_in_changes_between_members_as_percent_of_their_mean_size": 4.8}, "LDA against r²SCAN+rVV10": {"on_each_member's_sign": {"agree": 4, "disagree": 0}, "on_each_pair's_order": {"agree": 5, "disagree": 0, "too_close_to_tell": 1}, "mean_difference": 0.55, "mean_absolute_difference_as_percent_of_the_mean_size": 2.5, "mean_absolute_difference_in_changes_between_members_as_percent_of_their_mean_size": 27.2}, "HSE06 against r²SCAN+rVV10": {"on_each_member's_sign": {"agree": 4, "disagree": 0}, "on_each_pair's_order": {"agree": 5, "disagree": 0, "too_close_to_tell": 1}, "mean_difference": -0.225, "mean_absolute_difference_as_percent_of_the_mean_size": 1.0, "mean_absolute_difference_in_changes_between_members_as_percent_of_their_mean_size": 7.2}}}, {"quantity": "the polar phase's e33, in C/m²", "methods_and_checks": ["DFT, for one domain at 0 K, from structures that the learned potential PET-MAD proposed. Each functional has its own relaxations. Signs are for an axis along the polarisation, as counted from the fluorite structure. This quantity wasn't checked against measurements in HfO2 or ZrO2."], "members": [{"member": "n = 0 (Hf32O64)", "r²SCAN+rVV10": -1.4, "r²SCAN": -1.27, "PBEsol": -1.34, "LDA": -1.47, "HSE06": -1.3}, {"member": "n = 1 (Hf32O61N2)", "r²SCAN+rVV10": -1.09, "r²SCAN": -0.98, "PBEsol": -1.05, "LDA": -1.17, "HSE06": -0.99}, {"member": "n = 2 (Hf32O58N4)", "r²SCAN": -0.39, "PBEsol": -0.45, "LDA": -0.3, "HSE06": -0.37}, {"member": "n = 3 (Hf32O55N6)", "note": "In HSE06 the polar cell lies 25% of the way from the pure phase to the tetragonal phase, so its piezoelectric constants can be far from an undistorted one's.", "r²SCAN": -0.21, "PBEsol": -0.23, "LDA": -0.16, "HSE06": -0.22}]}, {"quantity": "the polar phase's d33 with its plane clamped, in pm/V", "methods_and_checks": ["DFT, for one domain at 0 K, from structures that the learned potential PET-MAD proposed. Each functional has its own relaxations. Signs are for an axis along the polarisation, as counted from the fluorite structure. This quantity wasn't checked against measurements in HfO2 or ZrO2."], "members": [{"member": "n = 0 (Hf32O64)", "r²SCAN+rVV10": -3.42, "r²SCAN": -3.1, "PBEsol": -3.42, "LDA": -3.64, "HSE06": -3.11}, {"member": "n = 1 (Hf32O61N2)", "r²SCAN+rVV10": -2.62, "r²SCAN": -2.35, "PBEsol": -2.63, "LDA": -2.82, "HSE06": -2.34}, {"member": "n = 2 (Hf32O58N4)", "r²SCAN": -0.85, "PBEsol": -1.01, "LDA": -0.54, "HSE06": -0.78}, {"member": "n = 3 (Hf32O55N6)", "note": "In HSE06 the polar cell lies 25% of the way from the pure phase to the tetragonal phase, so its piezoelectric constants can be far from an undistorted one's.", "r²SCAN": -0.47, "PBEsol": -0.53, "LDA": -0.31, "HSE06": -0.48}]}, {"quantity": "the tetragonal phase's mean static permittivity", "methods_and_checks": ["DFT, for one domain at 0 K, from structures that the learned potential PET-MAD proposed. Each functional has its own relaxations. Against measurements, the static permittivity of stress-free cells in r²SCAN+rVV10 had errors of −31 to +145% (8 values) in HfO2 and its alloys and −11 to +27% (6 values) in ZrO2 and its alloys."], "members": [{"member": "n = 0 (Hf32O64)", "r²SCAN+rVV10": 79.6, "r²SCAN": 122.1, "PBEsol": 85.4, "LDA": 56.2, "HSE06": 81.3}, {"member": "n = 1 (Hf32O61N2)", "note": "In r²SCAN+rVV10, r²SCAN, PBEsol and HSE06 the tetragonal cell has distorted with the cell's own period, and only 57 to 75% of the Hf and Zr that could have eight bonds keep them. That can halve its permittivity. The other methods are in a less distorted form. The tetragonal phase's ions don't respond linearly to fields of ±1 MV/cm in r²SCAN+rVV10, so its linear values may hold only for much smaller ones. The tetragonal phase's atoms moved further after its cell was relaxed, which leaves a stress of 1.4 GPa in r²SCAN+rVV10 and 1.7 GPa in PBEsol.", "r²SCAN+rVV10": 49.0, "r²SCAN": 46.7, "LDA": 48.6, "HSE06": 41.6}, {"member": "n = 2 (Hf32O58N4)", "note": "In every method the tetragonal cell has distorted with the cell's own period, and only 50 to 58% of the Hf and Zr that could have eight bonds keep them. That can halve its permittivity.", "r²SCAN+rVV10": 31.6, "r²SCAN": 31.4, "PBEsol": 36.7, "LDA": 32.7, "HSE06": 29.2}, {"member": "n = 3 (Hf32O55N6)", "note": "In r²SCAN, PBEsol and HSE06 the tetragonal cell has distorted with the cell's own period, and only 50 to 65% of the Hf and Zr that could have eight bonds keep them. That can halve its permittivity. The other methods are in a less distorted form. In r²SCAN+rVV10 the tetragonal cell would deform if it were wholly free, so its permittivity is only that of a held cell. The other methods weren't tested for that. The tetragonal phase's atoms moved further after its cell was relaxed, which leaves a stress of 1.2 GPa in r²SCAN and 0.7 GPa in PBEsol.", "PBEsol": 51.1, "LDA": 42.3, "HSE06": 31.7}]}, {"quantity": "the monoclinic phase's mean static permittivity", "methods_and_checks": ["DFT, for one domain at 0 K, from structures that the learned potential PET-MAD proposed. Each functional has its own relaxations. Against measurements, the static permittivity of stress-free cells in r²SCAN+rVV10 had errors of −31 to +145% (8 values) in HfO2 and its alloys and −11 to +27% (6 values) in ZrO2 and its alloys."], "members": [{"member": "n = 0 (Hf32O64)", "r²SCAN+rVV10": 17.3, "r²SCAN": 17.6, "PBEsol": 18.2, "LDA": 17.5, "HSE06": 17.0}, {"member": "n = 1 (Hf32O61N2)", "r²SCAN+rVV10": 17.3, "r²SCAN": 17.7, "PBEsol": 18.2, "LDA": 17.4, "HSE06": 17.0}, {"member": "n = 2 (Hf32O58N4)", "r²SCAN+rVV10": 17.2, "r²SCAN": 17.6, "PBEsol": 18.2, "LDA": 17.4, "HSE06": 16.9}, {"member": "n = 3 (Hf32O55N6)", "r²SCAN+rVV10": 18.2, "r²SCAN": 18.7, "PBEsol": 19.2, "LDA": 18.3, "HSE06": 18.1}], "agreement": {"margin": 0.2, "all methods": {"on_each_member's_sign": {"agree": 4, "disagree": 0}, "on_each_pair's_order": {"agree": 3, "disagree": 0, "too_close_to_tell": 3}}, "r²SCAN against r²SCAN+rVV10": {"on_each_member's_sign": {"agree": 4, "disagree": 0}, "on_each_pair's_order": {"agree": 3, "disagree": 0, "too_close_to_tell": 3}, "mean_absolute_difference_as_percent_of_the_mean_size": 2.3, "mean_absolute_difference_in_changes_between_members_as_percent_of_their_mean_size": 20.0}, "PBEsol against r²SCAN+rVV10": {"on_each_member's_sign": {"agree": 4, "disagree": 0}, "on_each_pair's_order": {"agree": 3, "disagree": 0, "too_close_to_tell": 3}, "mean_difference": 0.95, "mean_absolute_difference_as_percent_of_the_mean_size": 5.4, "mean_absolute_difference_in_changes_between_members_as_percent_of_their_mean_size": 13.3}, "LDA against r²SCAN+rVV10": {"on_each_member's_sign": {"agree": 4, "disagree": 0}, "on_each_pair's_order": {"agree": 3, "disagree": 0, "too_close_to_tell": 3}, "mean_difference": 0.15, "mean_absolute_difference_as_percent_of_the_mean_size": 0.9, "mean_absolute_difference_in_changes_between_members_as_percent_of_their_mean_size": 13.3}, "HSE06 against r²SCAN+rVV10": {"on_each_member's_sign": {"agree": 4, "disagree": 0}, "on_each_pair's_order": {"agree": 3, "disagree": 0, "too_close_to_tell": 3}, "mean_difference": -0.25, "mean_absolute_difference_as_percent_of_the_mean_size": 1.4, "mean_absolute_difference_in_changes_between_members_as_percent_of_their_mean_size": 20.0}}}]}